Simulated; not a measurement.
{"formula": "SbI3Cl8", "space_group": "P-1", "property": "relaxed structure and formation energy", "method": {"name": "r²SCAN+rVV10", "program": "dft", "known_error": "On crystals of molecules or chains in our tests, it missed measured formation enthalpies by 0.07 eV per atom and volumes by 3% on average. Its competing phases and elements may have used any of our builds. Put on one zero, their energies agreed within 0.13 meV per atom in nine of ten, but about one magnetic run in fifty ended in another state."}, "notes": ["The values with spin–orbit coupling rest on a further run, with no atom moved. All the others leave it out.", "The hull is built from a list of measured and predicted phases of these elements, in the same method. Most of those were relaxed by a learned potential and then loosely by DFT, which in a few left the potential's cell as it was.", "A label such as I1 counts that element's sites, in the structure's order.", "The formation energy is relative to rhombohedral Sb, solid I₂ and Cl₂ molecules.", "Our list of phases has no other structure of this formula, so none was compared.", "The gap of a halide in r²SCAN+rVV10 is typically 25 to 35% too narrow, by our tests."], "values": {"formation_energy_eV_per_atom": -0.596, "energy_above_hull_meV_per_atom": 0, "cohesive_energy_eV_per_atom": 2.07, "band_gap_eV": 1.38, "gap_is_direct": false, "least_direct_gap_eV": 1.42, "density_g_per_cm3": 3.5, "volume_Å3_per_atom": 31.06, "magnetic_order": "none", "formation_energy_with_spin_orbit_eV_per_atom": -0.597, "band_gap_with_spin_orbit_eV": 1.35, "least_direct_gap_with_spin_orbit_eV": 1.38, "dimensions_of_bonding": 1, "is_polar": false, "nearest_neighbours_Å": {"Sb–Cl": 2.36, "I–Cl": 2.37, "I–I": 2.91}, "neighbours": {"Sb": "6 Cl (2 at 2.36, 2 at 2.38 and 2 at 2.46 Å) [SbCl₆ octahedron]", "I1": "2 I at 2.91 Å (180° apart)", "I2": "2 Cl at 2.37 and 2.84 Å and 1 I at 2.91 Å", "Cl1 and Cl3": "1 Sb at 2.36 to 2.38 Å", "Cl2": "1 Sb at 2.46 Å and 1 I at 2.84 Å (Sb–Cl–I 109°)", "Cl4": "1 I at 2.37 Å"}, "lowest_mixture_of_other_formulas": [{"formula": "SbICl8", "space_group": "P4_1", "share_of_atoms": 0.667, "formation_energy_eV_per_atom": -0.694, "structure_is_from": "the Materials Project"}, {"formula": "SbI5Cl6", "space_group": "P-1", "share_of_atoms": 0.2, "formation_energy_eV_per_atom": -0.505, "structure_is_from": "OQMD"}, {"formula": "I3Cl", "space_group": "Pmmn", "share_of_atoms": 0.133, "formation_energy_eV_per_atom": -0.137, "structure_is_by_analogy": true}], "energy_above_that_mixture_meV_per_atom": -14}, "measured": ["Measured at an unlisted temperature: a = 7.027 Å, b = 7.050 Å, c = 7.722 Å, α = 88.37°, β = 82.83° and γ = 81.58° (Zeitschrift für Naturforschung B 36, 283, 1981; COD 7222890). The relaxed volume is 0.7% smaller. In the measured cell, the relaxed fractional coordinates put every atom within 0.07 Å of its measured place.", "Measured: volume 31.29 Å³/atom (diffraction)."], "structure": {"cell": {"a": 7.024, "b": 7.021, "c": 7.689, "alpha": 88.47, "beta": 82.91, "gamma": 82.08}, "sites": [["Sb", "1a", 0, 0, 0], ["I", "1g", 0, 0.5, 0.5], ["I", "2i", 0.3428, 0.2669, 0.3263], ["Cl", "2i", 0.114, 0.9662, 0.6997], ["Cl", "2i", 0.1711, 0.2819, 0.0099], ["Cl", "2i", 0.2789, 0.7927, 0.0698], ["Cl", "2i", 0.5011, 0.2548, 0.5814]], "relaxed_in": "r²SCAN+rVV10", "before_relaxation": {"source": "a measured one from the Crystallography Open Database", "space_group": "P-1", "cell": {"a": 7.027, "b": 7.05, "c": 7.722, "alpha": 88.37, "beta": 82.83, "gamma": 81.58}, "sites": [["Sb", "1a", 0, 0, 0], ["I", "1g", 0, 0.5, 0.5], ["I", "2i", 0.3442, 0.2667, 0.3305], ["Cl", "2i", 0.1092, 0.9665, 0.7011], ["Cl", "2i", 0.1659, 0.277, 0.0069], ["Cl", "2i", 0.2802, 0.7963, 0.0663], ["Cl", "2i", 0.4998, 0.2568, 0.5831]]}}, "notes_on_the_results": {"notes": ["DFT reaches this structure both by itself and after a learned potential has taken the relaxation's first steps. No distortion of lower symmetry was looked for, except any that an order of spins or orbitals brings, so the crystal may be unstable against one.", "The strongest bonds, judged by their lengths, form chains, and the shortest contact between those is Cl–Cl at 3.25 Å.", "No moments survive from a start with parallel spins.", "The band gap is indirect, from the zone-boundary point k = (0.5, 0, 0) to a point near k = (0.1, 0.04, 0.14). The least direct gap lies at a point near k = (0.17, −0.08, 0.12). Here k is in the reciprocal axes of the conventional cell."]}, "run_times": {"relaxation_and_ground_state": ["r²SCAN+rVV10 single point, 2 runs (12 atoms, spin-polarised): 8 s (24 k-points) and 8 s (30 k-points) on 16 vCPUs (AMD EPYC).", "r²SCAN+rVV10 single point (12 atoms, 3×3×3 k-mesh): 14 s on 4 vCPUs (AMD EPYC).", "r²SCAN+rVV10 relaxation, 5 runs (12 atoms): from 8 s (30 k-points, 2 steps) to 13 s (24 k-points, 10 steps) on 16 vCPUs (AMD EPYC), summing to 49 s.", "r²SCAN+rVV10 single point with band energies, 3 runs (12 atoms, 30 k-points): from 7 s (bands at 30 k-points) to 16 s (bands at 110 k-points) on 16 vCPUs (AMD EPYC), summing to 33 s.", "r²SCAN+rVV10+SOC single point with band energies (12 atoms, 3×3×3 k-mesh, bands at 17 k-points): 14 s on 16 vCPUs (AMD EPYC).", "Together these used 31 vCPU-minutes."]}}